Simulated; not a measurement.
{"formula": "Rh5Ir4", "space_group": "I4/mmm", "property": "plasma frequency and Fermi velocity", "method": {"name": "r²SCAN", "program": "The DFT code and BoltzTraP2 26.3.1", "known_error": "In our tests on 28 metals, its plasma frequencies missed the measured ones by 13% in the median and were mostly too high, most of all in the magnets Fe and FeSn, at 1.7 and 2.6 times the measured."}, "notes": ["BoltzTraP2 interpolated the bands from 7650 irreducible k-points. The sums over the Fermi surface are at 300 K, without spin–orbit coupling. The plasma frequency is Drude's, unscreened. All electrons are taken to have one mean free path λ, which isn't calculated. Correlations that make electrons heavier are left out."], "structure": {"cell": {"a": 8.104, "c": 3.819}, "sites": [["Rh", "2a", 0, 0, 0], ["Rh", "8h", 0.3326, 0.3326, 0], ["Ir", "8i", 0.3357, 0, 0]], "relaxed_in": "r²SCAN", "starting_structure": "a calculated one from the Alexandria database"}, "values": {"plasma_frequency_eV": 7.81, "rms_fermi_velocity_1e5_m_per_s": 5.68, "resistivity_times_mean_free_path_1e-16_ohm_m2": 4.95, "lowest_plasma_frequency_eV": 7.77, "highest_plasma_frequency_eV": 7.89, "resistivity_times_mean_free_path_along_best_axis_1e-16_ohm_m2": 4.72, "resistivity_times_mean_free_path_along_worst_axis_1e-16_ohm_m2": 5.07}, "ground_state": {"method": "r²SCAN", "program": "dft", "energy_above_hull_meV_per_atom": 5, "magnetic_order": "none"}, "notes_on_the_results": {"notes": ["The plasma frequency is 7.77 eV in the ab plane and 7.89 along c, with a root mean square of 7.81. On their own k-mesh, these sums have 1.01 states per eV and atom at the Fermi level.", "The resistivity times λ is 5.07 × 10⁻¹⁶ Ω m² in the ab plane and 4.72 along c, with a harmonic mean of 4.95."]}, "run_times": {"this_property": ["r²SCAN single point with band energies, 2 runs (9 atoms, 360 k-points): 15 s (bands at 78 k-points) and 24 s (bands at 159 k-points) on 4 vCPUs (AMD EPYC).", "r²SCAN single point with band energies, 19 runs (9 atoms, 360 k-points): from 14 s (bands at 320 k-points) to 21 s (bands at 910 k-points) on 16 vCPUs (AMD EPYC), summing to 5.4 min.", "BoltzTraP2, band interpolation and Boltzmann transport, 5 runs (9 atoms, 15 bands): from 8 s (78 irreducible k-points) to 73 s (2,730 irreducible k-points) on 4 vCPUs (AMD EPYC), summing to 1.9 min.", "BoltzTraP2, band interpolation and Boltzmann transport (9 atoms, 15 bands, 7,650 irreducible k-points): 5.6 min on 32 vCPUs (AMD EPYC).", "Together these used 4.6 vCPU-hours."]}}